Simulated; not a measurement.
{"formula": "HfZr2Ga", "space_group": "P4/mmm", "property": "electric field gradients and quadrupole couplings", "method": {"name": "r²SCAN", "program": "dft", "known_error": "In our tests on 74 crystals, 83 quadrupole couplings of various elements lay typically 10% from the measured ones, and within 25% four times in five, though small ones can be far off."}, "notes": ["The gradients are for atoms at rest. Vzz is the tensor's principal value of largest size. A coupling is the size of eQVzz/h, for the isotope's tabulated quadrupole moment Q (Stone, IAEA, INDC(NDS)-0833, 2021).", "Spin–orbit coupling is left out, which can move the gradients at and beside Hf. In our tests it moved some heavy elements' by next to nothing, and Bi's in Bi₂Se₃ by over half."], "caution": "Some of these results are doubtful; see the notes after them.", "values": {"sites": {"Hf": {"Vzz_1e21_V_per_m2": -7.16, "asymmetry": 0.0, "isotope": "177Hf", "quadrupole_coupling_size_MHz": 583, "highest_NQR_line_MHz": 125}, "Zr": {"Vzz_1e21_V_per_m2": -1.56, "asymmetry": 0.24, "isotope": "91Zr", "quadrupole_coupling_size_MHz": 6.63, "highest_NQR_line_MHz": 1.97}, "Ga": {"Vzz_1e21_V_per_m2": -0.59, "asymmetry": 0.0, "Vzz_axis": "along c", "isotope": "69Ga", "quadrupole_coupling_size_MHz": 2.45, "highest_NQR_line_MHz": 1.23}}}, "structure": {"cell": {"a": 4.331, "c": 4.321}, "sites": [["Hf", "1a", 0, 0, 0], ["Zr", "2e", 0, 0.5, 0.5], ["Ga", "1c", 0.5, 0.5, 0]], "relaxed_in": "r²SCAN", "starting_structure": "a calculated one from the Alexandria database"}, "ground_state": {"method": "r²SCAN", "program": "dft", "energy_above_hull_meV_per_atom": 83, "magnetic_order": "none"}, "notes_on_the_results": {"notes": ["By Löwdin's projections, Ga's p orbital along the axis of Vzz holds 0.88 electrons, and the two across it 0.88 each on average. These counts move charge from anions to cations, so they compare only between sites with like neighbours, and to about 0.03 electron. In our tests an imbalance of under 0.2 electron followed the gradient poorly.", "At Hf and Zr, a coarser mesh of k-points may change the gradient by up to a quarter, or by 0.04 × 10²¹ V/m² where it is small."]}, "run_times": {"this_property": ["r²SCAN single point with electric field gradients (4 atoms, 11,664 k-points): 17 s on 16 vCPUs (AMD EPYC).", "r²SCAN single point with electric field gradients (4 atoms, 4,800 k-points): 22 s on 4 vCPUs (AMD EPYC).", "r²SCAN single point (4 atoms, 2,592 k-points): 20 s on 4 vCPUs (AMD EPYC).", "Together these used 7.3 vCPU-minutes."]}}